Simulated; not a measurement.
{"formula": "MgTi5N6", "space_group": "C2/m", "property": "orbital make-up of the electronic states", "method": {"name": "r²SCAN, with Löwdin's projections of the states", "program": "our DFT code", "known_error": "In our tests on 61 crystals, our DFT code and VASP agreed within 0.05 eV on a centre and 1 point on a share nine times in ten, but another choice of orbitals often changes a share by 10 to 60% of itself, and typically moves a centre by 0.1 eV, or by 0.3 for an early metal's d and 0.7 for a metal's p."}, "notes": ["Our DFT code projects the states on free atoms' orbitals, made orthogonal by Löwdin's method, and our own script averages over energy, so counts and shares are approximate.", "A shell's centre is the mean energy of the middle 80% of its filled states, over all its element's atoms, and its marks are the means around their 10% and 90% points. Its count includes its share of the bonds, so a formally empty shell has one too.", "What a shell has below the lowest energy that is counted, as in the 2s bands of N, O and F, is left out, so its count can be short.", "Energies are from the Fermi level, and states are counted down to −12 eV. A shell may have gaps between its marks, so its centre is a mean and needn't be a level. Weight in a distant band can pull a mark far out, and the centre too.", "Densities of states are of both spins, and are converged to about 5%, except beside narrow peaks and in dips. Those at the Fermi level are averaged over about 0.1 eV, so beside a steep edge they take in its tail.", "The rest of the states lies in shells that aren't named, such as most elements' outer s, or in no orbital, as between the atoms. Most metals' empty p shells aren't projected on, so their neighbours' counts and shares take in part of that weight."], "structure": {"cell": {"a": 5.19, "b": 8.975, "c": 5.194, "beta": 109.62}, "sites": [["Mg", "2a", 0, 0, 0], ["Ti", "2d", 0, 0.5, 0.5], ["Ti", "4g", 0, 0.3345, 0], ["Ti", "4h", 0, 0.1631, 0.5], ["N", "4i", 0.2512, 0, 0.7516], ["N", "8j", 0.2479, 0.3323, 0.7457]], "relaxed_in": "r²SCAN", "starting_structure": "a calculated one from the Alexandria database"}, "values": {"filled_shells": {"Ti 3d": {"electrons_per_atom": 2.4, "centre_eV": -4.08, "lower_mark_eV": -6.7, "upper_mark_eV": -0.4}, "N 2p": {"electrons_per_atom": 4.3, "centre_eV": -5.06, "lower_mark_eV": -6.9, "upper_mark_eV": -3.3}}, "states_at_the_fermi_level_per_eV_per_atom": 0.34, "mean_states_per_eV_per_atom_in_ranges_from_the_fermi_level": {"−1.5 to 0 eV": 0.2, "−0.3 to 0 eV": 0.33, "0 to 0.3 eV": 0.31, "0 to 1.5 eV": 0.52}, "shares_at_the_fermi_level_percent": {"Ti 3d": 83, "N 2p": 15, "the rest": 2}, "states_at_the_fermi_level_per_eV_per_atom_of_its_element": {"Ti 3d": 0.67, "N 2p": 0.099}}, "ground_state": {"method": "r²SCAN", "program": "our DFT code", "energy_above_hull_meV_per_atom": 0, "magnetic_order": "none"}, "notes_on_the_results": {"notes": ["Within 1.5 eV of the Fermi level the density of states, per eV and atom and averaged over about 0.1 eV, is highest (0.88) at the upper end of that range. Within 1.5 eV of the Fermi level it is lowest (0.075) at the lower end of that range."]}, "run_times": {"this_property": ["Our DFT code, r²SCAN single point with density of states (12 atoms, 448 k-points, 3,150-point k-mesh for the density of states): 25 s on 16 vCPUs (AMD EPYC)."]}}